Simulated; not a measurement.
{"formula": "Nb2B3", "space_group": "Cmcm", "property": "phonon-limited electrical resistivity", "method": {"name": "Harmonic phonons and their coupling to the electrons by linear response in r²SCAN, without spin–orbit coupling, and then the Boltzmann equation, whose result our own script scales to the converged plasma energy", "program": "dft", "known_error": "In our tests it gave 0.35 to 1.6 times the measured resistivities of 37 compounds, and typically 0.85 times."}, "notes": ["The mesh of phonons stands for a supercell 13 Å wide. The electrons' smearing of 0.4 eV, with which the phonons were calculated, can hide a weak charge-density wave. For the sums over the Fermi surface, the phonons and their coupling were interpolated onto a much denser mesh.", "The resistivity that is given without an axis is the inverse of the conductivity's mean over directions, the mean free path is a mean too, and the plasma energy a root mean square.", "In our tests on 20 superconductors, λ in r²SCAN was typically 1.5 times the value inferred from experiment."], "caution": "Some of these results are doubtful; see the notes after them.", "values": {"resistivity_300K_microohm_cm": 12, "resistivity_by_axis_300K_microohm_cm": {"a": 12, "b": 17, "c": 9.1}, "resistivity_rise_300K_percent_per_K": 0.46, "resistivity_77K_microohm_cm": 0.83, "resistivity_of_8nm_wire_along_best_of_three_axes_300K_microohm_cm": 19, "current_weighted_mean_free_path_300K_nm": 9.8, "drude_lifetime_300K_fs": 13, "electronic_thermal_conductivity_by_wiedemann_franz_300K_W_per_m_K": 62, "plasma_energy_eV": 5.7, "plasma_energy_by_axis_eV": {"a": 5.7, "b": 4.8, "c": 6.4}, "root_mean_square_fermi_speed_1e6_m_per_s": 0.68, "states_of_both_spins_at_fermi_level_per_eV_per_atom": 0.27, "electron_phonon_coupling_lambda": 0.41, "transport_electron_phonon_coupling": 0.41, "phonon_energy_below_which_half_of_the_transport_coupling_lies_meV": 29, "phonon_energy_below_which_half_of_the_resistivity_at_77K_lies_meV": 26}, "structure": {"cell": {"a": 3.308, "b": 19.487, "c": 3.128}, "sites": [["Nb", "4c", 0, 0.0689, 0.25], ["Nb", "4c", 0, 0.7975, 0.25], ["B", "4c", 0, 0.3844, 0.25], ["B", "4c", 0, 0.477, 0.25], ["B", "4c", 0, 0.6652, 0.25]], "relaxed_in": "r²SCAN", "starting_structure": "a calculated one from the Materials Project"}, "ground_state": {"method": "r²SCAN", "program": "dft", "energy_above_hull_meV_per_atom": 0, "magnetic_order": "none"}, "notes_on_the_results": {"notes": ["In μΩ cm, the resistivity is 1207 times the transport coupling, λ_tr, over the square of the plasma energy in eV, times 0.80 for how fully 300 K excites the phonons, and times 0.96 for the rest: the current favours the states that scatter least, and the bands change within kT of the Fermi level. The rise with temperature and the value at 77 K are by Ziman's formula, which at 77 K lay 10 to 80% above the full Boltzmann equation in our tests.", "The wire is a square one along c, the best of three directions at right angles, whose walls scatter every electron diffusely. Wires in other directions may differ: in our two tests on cubic metals, they gave up to 7% more in NiAl, and about twice as much in ReO₃.", "The mean free path isn't scaled to the converged plasma energy, and its convergence with the mesh for the Fermi surface wasn't checked. With an eighth of the points on the mesh for the Fermi surface, the resistivity comes out 3% lower, and changes by up to 4% along single directions, and the wire's differs by 1%. The full mesh's density of states is within 3% of the converged one. The phonons' own mesh wasn't refined. At q = (0, 1, 0), q = (0, 1, 0.5), q = (0.5, 0.5, 0) and q = (0.5, 0.5, 0.5) in the reciprocal axes of the cell that is given, where a distortion would double the primitive cell, the phonons are merely interpolated, so an instability there could be missed."]}, "run_times": {"this_property": ["r²SCAN single point, 2 runs (10 atoms): 8 s (96 k-points) and 35 s (864 k-points) on 4 vCPUs (AMD EPYC).", "r²SCAN relaxation (10 atoms, 384 k-points, 3 steps): 8 s on 4 vCPUs (Intel Xeon 6975P-C).", "r²SCAN DFPT electron–phonon coupling with its ground state, Boltzmann resistivity and Eliashberg equations (10 atoms, 540 k-points, 20-point q-mesh, 10,240-point fine k- and q-mesh): 2.7 h on 60 vCPUs (Intel Xeon).", "Together these used 164 vCPU-hours."]}}